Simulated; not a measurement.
{"series": "Selective deposition: a molecule's loss from a layer of BuSH [butanethiol] on wurtzite CoO(0001) with 5.7 bridging OH per nm² (a model of cobalt's native oxide), by each co-reactant", "what_changes": "the co-reactant", "about": "These values are gathered from the members' own records, and the series may have further members that aren't given here. A pair of members is compared in the methods that have both. The methods disagree on it if two put it in opposite orders, each by more than any stated margin, and it's otherwise too close to tell if one is within that margin. Signs are counted likewise. A percentage is null where the mean size is within the margin. Agreement between methods doesn't show that they're right.", "quantities": [{"quantity": "the energy of the fastest reaction's top, from the reactants, in eV", "methods_and_checks": ["Each member is the first loss from one small, full layer, of a molecule from its better-held half (or of the nearest pairs, for a disulfide). A molecule's going back as it came is left out of the losses by heat. Which sorts were searched depends on what lies near those molecules, such as a proton of the face's, so a difference between members may be their packings' doing. A lower path, or another reaction altogether, may exist. Plane-wave PAW DFT on slabs in the DFT code. Learned potentials proposed the structures, r²SCAN+rVV10 converged them, and any other method is a single point on those. Energies have no zero-point terms. The fastest of the searched reactions is taken for each member, by transition-state theory at 250 °C and 10 Pa, so its sort can change along the series. No rate can exceed the gas's collisions with a site. A star marks what is bound to the surface, and an amorphous face is one small patch, whose sites may not be typical. A product can fall back until its by-product leaves, or until a further step uses it up, which is assumed to take a second. An H atom that splits off an arriving molecule on a metal is assumed not to return. This method's transition states missed our check against measurements: r²SCAN+rVV10 put 18 of 19, mostly of small molecules on silicon and metals, lower against the gas than experiments do, and was off by 0.38 eV on average (76% of their mean size, or 3.7 decades in a rate at 250 °C), and rev-vdW-DF2 by 0.30 eV (59%). A second check judged r²SCAN+rVV10's mean errors by pass marks that we fixed beforehand. Its measurements are mostly of small molecules, and its desorptions mostly of weakly bound ones, near 200 K. The 55 free-energy barriers to desorption from metals were 22% off, mostly too high, which passes, but is no better than guessing one value for all (rev-vdW-DF2 was 30% off, mostly too low, and misses). Without Au and Ag r²SCAN+rVV10's error is 32%, which would miss. The 31 on bare oxides and graphite were 18% off, which passes (rev-vdW-DF2 was 29% off, and misses). The 20 prefactors of desorption were 1.5 decades off, mostly too high, which only just passes, but is no better than guessing one value for all. The 16 free-energy barriers to a first reaction on metals were 26% off, mostly too low, which misses (rev-vdW-DF2 was 26% off, mostly too low, and misses). The 14 free-energy barriers to a layer's decomposition on metals were 51% off, mostly too high, which misses, and is no better than guessing one value for all (rev-vdW-DF2 was 50% off, and misses). The worst was four times too high, in a perfect layer that left its fragments no free site, and 3 more layers gave no value. The 10 chances that a precursor reacts at a collision were 4.2 decades off, too high in 8, which misses, and is no better than guessing one value for all (rev-vdW-DF2 was 4.0 decades off, too high in 8, and misses). About half of those references are our estimates from the dose that saturates a face, whereas the calculation is for its best site. The 12 chances that H₂ or CH₄ reacts at a collision with a metal were 1.6 decades off, too high in 12, which passes (rev-vdW-DF2 was 1.0 decades off, too high in 10, and passes). The 43 full layers' densities were 27% off, which misses. On metals the outcome was right for 42 of 43 molecules that react on heating, and 18 of 27 that leave whole, which misses. Another 5 of its slowest cases hadn't ended. No rate was checked for a precursor of Mo, Ru or Hf, on a native oxide, or for any precursor on a layer. These are calculated steps on ideal slabs, and no forecast of whether or where a film grows, even where the methods agree. A rule that we built on such steps called 22 of 50 published cases of selective deposition rightly (44%), where always saying “no selectivity” gets 25. On the cobalt oxide, rev-vdW-DF2 and optB88-vdW nearly close the slab's gap (to 0.1 and 0.2 eV, against 0.9 in r²SCAN+rVV10 and 2.6 in HSE06-D3(BJ)), so their values there deserve less trust. For two layers' loss by heat they put the products 0.4 to 1.1 eV (18 to 36%) below r²SCAN+rVV10's, where HSE06-D3(BJ) put them 0.3 eV above."], "members": [{"member": "H₂ [hydrogen]", "note": "C₄H₉S* + H₂ → BuSH + H*. Bonds changed as its surface was relaxed, so that may differ from its description. Its saddle is DFT's version of a proposed path's top, and wasn't joined to the reactants and the product, so a higher one may lie on the way. In r²SCAN+rVV10 its products lie 0.66 eV above that top, which can matter more to its rate.", "r²SCAN+rVV10": 1.17, "rev-vdW-DF2": 1.0, "optB88-vdW": 1.04, "HSE06-D3(BJ)": 1.3}]}, {"quantity": "the fastest reaction's effective free-energy barrier G at 250 °C and 10 Pa, in eV, such that its rate for a site is (kT/h) exp(−G/kT)", "methods_and_checks": ["Each member is the first loss from one small, full layer, of a molecule from its better-held half (or of the nearest pairs, for a disulfide). A molecule's going back as it came is left out of the losses by heat. Which sorts were searched depends on what lies near those molecules, such as a proton of the face's, so a difference between members may be their packings' doing. A lower path, or another reaction altogether, may exist. Plane-wave PAW DFT on slabs in the DFT code. Learned potentials proposed the structures, r²SCAN+rVV10 converged them, and any other method is a single point on those. Energies have no zero-point terms. The fastest of the searched reactions is taken for each member, by transition-state theory at 250 °C and 10 Pa, so its sort can change along the series. No rate can exceed the gas's collisions with a site. A star marks what is bound to the surface, and an amorphous face is one small patch, whose sites may not be typical. A product can fall back until its by-product leaves, or until a further step uses it up, which is assumed to take a second. An H atom that splits off an arriving molecule on a metal is assumed not to return. This method's transition states missed our check against measurements: r²SCAN+rVV10 put 18 of 19, mostly of small molecules on silicon and metals, lower against the gas than experiments do, and was off by 0.38 eV on average (76% of their mean size, or 3.7 decades in a rate at 250 °C), and rev-vdW-DF2 by 0.30 eV (59%). A second check judged r²SCAN+rVV10's mean errors by pass marks that we fixed beforehand. Its measurements are mostly of small molecules, and its desorptions mostly of weakly bound ones, near 200 K. The 55 free-energy barriers to desorption from metals were 22% off, mostly too high, which passes, but is no better than guessing one value for all (rev-vdW-DF2 was 30% off, mostly too low, and misses). Without Au and Ag r²SCAN+rVV10's error is 32%, which would miss. The 31 on bare oxides and graphite were 18% off, which passes (rev-vdW-DF2 was 29% off, and misses). The 20 prefactors of desorption were 1.5 decades off, mostly too high, which only just passes, but is no better than guessing one value for all. The 16 free-energy barriers to a first reaction on metals were 26% off, mostly too low, which misses (rev-vdW-DF2 was 26% off, mostly too low, and misses). The 14 free-energy barriers to a layer's decomposition on metals were 51% off, mostly too high, which misses, and is no better than guessing one value for all (rev-vdW-DF2 was 50% off, and misses). The worst was four times too high, in a perfect layer that left its fragments no free site, and 3 more layers gave no value. The 10 chances that a precursor reacts at a collision were 4.2 decades off, too high in 8, which misses, and is no better than guessing one value for all (rev-vdW-DF2 was 4.0 decades off, too high in 8, and misses). About half of those references are our estimates from the dose that saturates a face, whereas the calculation is for its best site. The 12 chances that H₂ or CH₄ reacts at a collision with a metal were 1.6 decades off, too high in 12, which passes (rev-vdW-DF2 was 1.0 decades off, too high in 10, and passes). The 43 full layers' densities were 27% off, which misses. On metals the outcome was right for 42 of 43 molecules that react on heating, and 18 of 27 that leave whole, which misses. Another 5 of its slowest cases hadn't ended. No rate was checked for a precursor of Mo, Ru or Hf, on a native oxide, or for any precursor on a layer. These are calculated steps on ideal slabs, and no forecast of whether or where a film grows, even where the methods agree. A rule that we built on such steps called 22 of 50 published cases of selective deposition rightly (44%), where always saying “no selectivity” gets 25. On the cobalt oxide, rev-vdW-DF2 and optB88-vdW nearly close the slab's gap (to 0.1 and 0.2 eV, against 0.9 in r²SCAN+rVV10 and 2.6 in HSE06-D3(BJ)), so their values there deserve less trust. For two layers' loss by heat they put the products 0.4 to 1.1 eV (18 to 36%) below r²SCAN+rVV10's, where HSE06-D3(BJ) put them 0.3 eV above."], "members": [{"member": "H₂ [hydrogen]", "note": "C₄H₉S* + H₂ → BuSH + H*. Bonds changed as its surface was relaxed, so that may differ from its description. Its saddle is DFT's version of a proposed path's top, and wasn't joined to the reactants and the product, so a higher one may lie on the way. In r²SCAN+rVV10 its products lie 0.66 eV above that top, which can matter more to its rate. In r²SCAN+rVV10 that rate is 10^-9.6 s⁻¹.", "r²SCAN+rVV10": 2.35, "rev-vdW-DF2": 2.17, "optB88-vdW": 2.28, "HSE06-D3(BJ)": 2.47}]}]}